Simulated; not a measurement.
{"formula": "Sc2FeZnC", "space_group": "P4/mmm", "property": "surface energy and work function", "of": {"face": "(1 1 0)", "termination": "half a plane of Sc, with FeZnC at 1.61 Å beneath it as cut"}, "method": {"name": "r²SCAN on a slab", "program": "dft", "known_error": "In our r²SCAN tests on four faces of Fe and Ni, work functions were 0.25 to 1.0 eV too low, and Fe's mean surface energy matched measurement; other magnets' are untested."}, "notes": ["The slab was started in the crystal's magnetic order, and no other was tried at the face.", "The surface stress is rough: in our test on one face of a metal, it went from 0.8 to 1.9 N/m with the mesh and the thickness.", "The moments are sizes, for each element's outermost atoms, however deep those lie. Each is within a sphere whose radius is about 0.4 of its atom's shortest bond, so a change in that bond at the face changes the value by that alone.", "The cut leaves half of one plane on each side, and a face that ends in a whole plane can have very different values.", "The slab is bare and stoichiometric. A learned potential (PET-OMat) chose its cut and starting positions, from which r²SCAN relaxed it, with its middle held. A reconstruction may have been missed, and no other thickness was tried.", "The remaining notes are on the crystal's structure and ground state.", "r²SCAN puts the magnetic metals Cr, Fe and Co too low in energy beside many of their compounds, so one that has been made can seem unstable, most of all where that element is among its competing phases.", "r²SCAN can give a metal moments that are too large, or that the real one lacks, and can choose the wrong order."], "structure": {"cell": {"a": 4.556, "c": 3.685}, "sites": [["Sc", "2e", 0, 0.5, 0.5], ["Fe", "1a", 0, 0, 0], ["Zn", "1c", 0.5, 0.5, 0], ["C", "1b", 0, 0, 0.5]], "relaxed_in": "r²SCAN", "starting_structure": "a calculated one from the Open Quantum Materials Database", "slab": {"atoms": 40, "thickness_A": 12.9, "surface_cell": {"a": 6.44, "b": 7.37, "gamma": 90.0}}}, "values": {"surface_energy_J_per_m2": 2.16, "work_function_eV": 2.83, "tensile_surface_stress_averaged_over_directions_N_per_m": 0.3, "outer_atoms_move_out_from_slab_middle_A": {"Sc": -0.13}, "moment_within_spheres_of_topmost_atoms_μB": {"Fe": 1.99}, "their_moment_within_spheres_in_the_crystal_μB": {"Fe": 1.84}}, "ground_state": {"method": "r²SCAN", "program": "dft", "energy_above_hull_meV_per_atom": 45, "magnetic_order": "antiferromagnetic"}, "notes_on_the_results": {"notes": ["The cut breaks 16.8 Sc–Fe (2.93 Å), 16.8 Sc–Sc (3.22 Å), 16.8 Sc–Zn (2.93 Å), 8.4 Fe–Zn (3.22 Å) and 8.4 Sc–C (2.28 Å) bonds per nm², for the two new faces together.", "Another cut of this face gives 2.06 J/m², as the mean of its two sides."]}, "run_times": {"this_property": ["The learned potential PET-OMat, first guess at the structure, which DFT may not use (10 atoms): 8 s on 4 vCPUs (Intel Xeon).", "The learned potential PET-OMat, screening and relaxations of candidate slabs, 3 runs (at most 96 atoms): from 69 s (1 face) to 3.8 min (12 faces) on 16 vCPUs (AMD EPYC), summing to 6.6 min.", "r²SCAN relaxation in a fixed cell, 5 runs (spin-polarised, cell with vacuum): from 52 s (20 atoms, 64 k-points, 5 steps) to 1.9 min (40 atoms, 30 k-points, 5 steps) on 16 vCPUs (AMD EPYC), summing to 8.0 min.", "r²SCAN single point, 9 runs (spin-polarised): from 18 s (10 atoms, 1,296 k-points) to 2.8 min (30 atoms, 96 k-points, cell with vacuum) on 16 vCPUs, summing to 13 min.", "Together these used 7.5 vCPU-hours.", "These runs were for 5 cuts of its faces together."]}}